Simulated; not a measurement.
{"formula": "EuAl3(BO3)4", "space_group": "C2", "property": "relaxed structure and formation energy", "method": {"name": "r²SCAN", "program": "dft", "known_error": "On oxides and halides in our tests, it missed measured formation enthalpies by 0.07 eV per atom and volumes by 1% on average. Its competing phases and elements may have used any of our builds. Put on one zero, their energies agreed within 0.13 meV per atom in nine of ten, but about one magnetic run in fifty ended in another state."}, "notes": ["A learned potential took the relaxation's first steps, and DFT finished it. No distortion of lower symmetry was looked for, except any that an order of spins or orbitals brings, so the crystal may be unstable against one.", "The hull is built from a list of measured and predicted phases of these elements, in the same method. Most of those were relaxed by a learned potential and then loosely by DFT, which in a few left the potential's cell as it was.", "A label such as Al1 counts that element's sites, in the structure's order.", "r²SCAN puts Eu's filled 4f levels too high, which narrows the gap of a compound of divalent Eu or closes it, and its volume can be 5% too small. It also binds trivalent Eu too weakly, by about 0.6 eV for each Eu atom beyond its usual error, in our test against measurement.", "Beside the open 4f shell of trivalent Ce, Eu or Yb, the gap in r²SCAN usually opens at the 4f levels, and was 4 to 8 times too narrow in our tests on five oxides.", "r²SCAN can choose the wrong magnetic order, or give one to a crystal that really has none."], "caution": "Some of these results are doubtful; see the notes after them.", "structure": {"cell": {"a": 7.308, "b": 9.226, "c": 5.925, "beta": 114.28}, "sites": [["Eu", "2a", 0, 0, 0], ["Al", "2a", 0, 0.5759, 0], ["Al", "4c", 0.2191, 0.2378, 0.5493], ["B", "2b", 0, 0.519, 0.5], ["B", "2b", 0, 0.9587, 0.5], ["B", "4c", 0.2175, 0.2945, 0.0569], ["O", "2b", 0, 0.1084, 0.5], ["O", "2b", 0, 0.3689, 0.5], ["O", "4c", 0.074, 0.5931, 0.3518], ["O", "4c", 0.1031, 0.8898, 0.3863], ["O", "4c", 0.1703, 0.2135, 0.2174], ["O", "4c", 0.1985, 0.442, 0.0362], ["O", "4c", 0.2, 0.728, 0.0897]], "relaxed_in": "r²SCAN", "before_relaxation": {"source": "a calculated one from the Materials Project", "space_group": "R32", "cell": {"a": 9.384, "c": 7.399}, "sites": [["Eu", "3a", 0, 0, 0], ["Al", "9d", 0.4434, 0, 0], ["B", "3b", 0, 0, 0.5], ["B", "9e", 0.5588, 0, 0.5], ["O", "9e", 0.1486, 0, 0.5], ["O", "9e", 0.4098, 0, 0.5], ["O", "18f", 0.0343, 0.8136, 0.1928]]}}, "values": {"formation_energy_eV_per_atom": -2.988, "energy_above_hull_meV_per_atom": 0, "cohesive_energy_eV_per_atom": 6.58, "band_gap_eV": 0.38, "gap_is_direct": false, "least_direct_gap_eV": 0.48, "density_g_per_cm3": 4.27, "volume_Å3_per_atom": 9.1, "magnetic_order": "ferromagnetic", "kind_of_order_is_decided_in_this_method": false, "net_moment_μB_per_formula_unit": 6.0, "dimensions_of_bonding": 3, "is_polar": true, "nearest_neighbours_Å": {"B–O": 1.36, "Al–O": 1.84, "Eu–O": 2.33}, "neighbours": {"Eu": "8 O (6 at 2.33 to 2.40 and 2 at 2.84 Å) [2 more O at 3.13 Å]", "Al1 and Al2": "6 O at 1.84 to 1.97 Å [AlO₆ octahedron, angles 77 to 97°]", "B1, B2 and B3": "3 O at 1.36 to 1.39 Å", "O1, O2 and O3": "1 B at 1.38 to 1.39 Å and 2 Al at 1.92 to 1.93 Å", "O4, O5 and O6": "1 B at 1.36 to 1.37 Å, 1 Al at 1.84 to 1.86 Å (B–O–Al 133 to 138°) and 1 Eu at 2.33 to 2.40 Å", "O7": "1 B at 1.39 Å, 2 Al at 1.94 and 1.97 Å and 1 Eu at 2.84 Å"}, "shortest_distances_of_other_pairs_Å": {"Eu–B": 2.92, "Al–Al": 3.01, "Eu–Al": 3.56}, "lowest_mixture_of_other_formulas": [{"formula": "Al8O5(BO4)(BO3)3", "space_group": "C2/m", "share_of_atoms": 0.562, "formation_energy_eV_per_atom": -3.087}, {"formula": "Eu3B8O16", "space_group": "P-1", "share_of_atoms": 0.405, "formation_energy_eV_per_atom": -2.88, "structure_is_by_analogy": true}, {"formula": "EuBO3", "space_group": "Cmcm", "share_of_atoms": 0.025, "formation_energy_eV_per_atom": -3.023, "structure_is_by_analogy": true}, {"formula": "O2", "space_group": "C2/m", "share_of_atoms": 0.007, "formation_energy_eV_per_atom": -0.028, "structure_is_from": "the Materials Project"}], "energy_above_that_mixture_meV_per_atom": -9}, "notes_on_the_results": {"notes": ["The crystal's relaxation began in space group R32 with 20 atoms in the primitive cell, and didn't keep that symmetry.", "Through its 8 O, Eu shares edges with 3 Al and 2 B, and corners with 4 Al and 4 B. Through its 6 O, Al1 shares edges with 1 Eu and 2 Al, and corners with 2 Eu and 6 B. Through its 6 O, Al2 shares edges with 1 Eu and 2 Al, and corners with 1 Eu and 6 B. Through its 3 O, B1 shares corners with 6 Al. Through its 3 O, B2 shares corners with 2 Eu and 4 Al. Through its 3 O, B3 shares an edge with 1 Eu, and corners with 1 Eu and 4 Al.", "The formation energy is relative to distorted bcc Eu (antiferromagnetic in r²SCAN), fcc Al, α-rhombohedral B and O₂ molecules.", "Another structure of this formula, one from the Materials Project in space group C2/c, lies 1 meV per atom below the crystal, which counts as a tie, and has nearly the same volume.", "Its Eu has a moment of about 6 μB, which marks it as trivalent, or nearly so. The real trivalent ion has no moment in its ground state, since its orbital moment, which is left out here, cancels its spin. r²SCAN also puts its one empty majority-spin 4f level at or just above the Fermi level, which closes any real gap or makes it far too narrow.", "The magnetic order is undecided, since the lowest states are too close to rank with confidence.", "The starting structure's symmetry leaves electrons in a partly filled degenerate level, so strains that split it were tried too, and led to this state.", "Spin–orbit coupling, which the search of orders leaves out, splits an f shell's levels by itself, so the real crystal may gain nothing by distorting.", "The band gap is indirect, from the zone-boundary point k = (0, 1, 0) to a point near k = (0.4, 0, −0.24). Both edges of the gap belong to the majority spin. The least direct gap within one spin lies at a point near k = (0.65, 0, −0.04). Here k is in the reciprocal axes of the conventional cell."]}, "run_times": {"relaxation_and_ground_state": ["r²SCAN single point, 3 runs (20 atoms, spin-polarised): from 30 s (4×4×4 k-mesh) to 47 s (160 k-points, light settings) on 4 vCPUs (AMD EPYC), summing to 1.8 min.", "r²SCAN single point, 5 runs (spin-polarised): from 16 s (20 atoms, 200 k-points, light settings) to 11 min (80 atoms, 50 k-points, light settings) on 16 vCPUs (AMD EPYC), summing to 13 min.", "r²SCAN relaxation (20 atoms, 208 k-points, spin-polarised, 5 steps): 69 s on 16 vCPUs (AMD EPYC).", "r²SCAN single point, 14 runs (spin-polarised): from 10 s (20 atoms, 100 k-points, light settings) to 50 s (40 atoms, 120 k-points) on 16 vCPUs, summing to 4.8 min.", "r²SCAN relaxation, 2 runs (spin-polarised): 28 s (20 atoms, 96 k-points, 8 steps) and 56 s (40 atoms, 48 k-points, 7 steps) on 16 vCPUs (AMD EPYC).", "r²SCAN single point with band energies, 2 runs (20 atoms, 245 k-points, spin-polarised): 24 s (bands at 27 k-points) and 32 s (bands at 191 k-points) on 16 vCPUs (AMD EPYC).", "Together these used 5.7 vCPU-hours."]}}